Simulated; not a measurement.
{"formula": "InAl2As3", "space_group": "Cc", "property": "Seebeck coefficient against doping and temperature", "of": {"carriers": "electrons"}, "method": {"name": "Boltzmann equation at a constant relaxation time, on r²SCAN's bands with spin–orbit coupling and without rVV10", "program": "The DFT code and BoltzTraP2 26.3.1"}, "notes": ["BoltzTraP2 interpolated the bands from 506 k-points that symmetry leaves distinct, and misses further points near the edges by about 1 meV.", "Each mass is that of one parabolic band with as many electrons and the same conductivity or Seebeck coefficient.", "The values without an axis are for grains of all orientations side by side. In so low a symmetry the axes are the conductivity's principal ones, which are found anew at each doping and temperature.", "While one sign of carrier conducts, the coefficient depends on how the relaxation time changes with energy, and not on its length. The second set of values has scattering in proportion to the density of states, which in doped crystals missed measurements by more, nearly always falling short, and sometimes had the wrong sign.", "Doping only moves the Fermi level in the static crystal's bands, which is crude at 10²¹ per cm³. Phonon drag and polarons are left out, and whether the crystal can be so doped or so heated isn't calculated.", "The remaining notes are on the crystal's structure and ground state.", "The gap in r²SCAN+rVV10 is typically 20 to 30% too narrow, by our tests."], "caution": "Some of these results are doubtful; see the notes after them.", "structure": {"cell": {"a": 7.094, "b": 12.304, "c": 7.09, "beta": 109.35}, "sites": [["In", "4a", 0, 0.0862, 0], ["Al", "4a", 0.0007, 0.2534, 0.5007], ["Al", "4a", 0.0006, 0.4172, 1], ["As", "4a", 0.1075, 0.4178, 0.3675], ["As", "4a", 0.1329, 0.2605, 0.8693], ["As", "4a", 0.1367, 0.0926, 0.3901]], "relaxed_in": "r²SCAN+rVV10", "starting_structure": "a calculated one from the Alexandria database"}, "values": {"net_doping_per_cm3": [1e+18, 1e+19, 1e+20, 1e+21], "seebeck_coefficient_microvolt_per_K": {"300 K": [-378, -220, -105, -45], "600 K": [-543, -351, -185, -82], "900 K": [-628, -432, -250, -114]}, "seebeck_coefficient_with_scattering_by_density_of_states_microvolt_per_K": {"300 K": [-204, -59, -43, -11], "600 K": [-371, -188, -80, -26], "900 K": [-472, -280, -127, -43]}, "seebeck_coefficient_by_axis_microvolt_per_K": {"best conducting": {"300 K": [-381, -219, -101, -50], "600 K": [-538, -346, -180, -88], "900 K": [-620, -424, -257, -122]}, "second": {"300 K": [-377, -217, -105, -38], "600 K": [-543, -352, -189, -74], "900 K": [-635, -439, -241, -106]}, "third": {"300 K": [-373, -226, -109, -48], "600 K": [-549, -357, -187, -83], "900 K": [-630, -434, -250, -112]}}, "conductivity_over_relaxation_time_1e18_per_ohm_m_s": {"300 K": [0.13, 1.1, 8.9, 69], "600 K": [0.095, 0.93, 8.3, 67], "900 K": [0.082, 0.81, 7.7, 65]}, "conductivity_over_relaxation_time_by_axis_1e18_per_ohm_m_s": {"best conducting": {"300 K": [0.15, 1.3, 10, 78], "600 K": [0.11, 1.0, 9.2, 77], "900 K": [0.09, 0.89, 8.4, 76]}, "second": {"300 K": [0.14, 1.2, 9.3, 71], "600 K": [0.1, 0.98, 8.8, 68], "900 K": [0.088, 0.87, 8.4, 65]}, "third": {"300 K": [0.1, 0.87, 7.4, 57], "600 K": [0.077, 0.76, 7.0, 56], "900 K": [0.068, 0.68, 6.5, 54]}}, "undoped_seebeck_coefficient_microvolt_per_K": {"900 K": -357}, "undoped_seebeck_coefficient_with_scattering_by_density_of_states_microvolt_per_K": {"900 K": -673}, "undoped_seebeck_coefficient_by_axis_microvolt_per_K": {"best conducting": {"900 K": -346}, "second": {"900 K": -471}, "third": {"900 K": -241}}, "undoped_conductivity_over_relaxation_time_1e18_per_ohm_m_s": {"900 K": 0.00023}, "undoped_conductivity_over_relaxation_time_by_axis_1e18_per_ohm_m_s": {"best conducting": {"900 K": 0.00025}, "second": {"900 K": 0.00023}, "third": {"900 K": 0.00021}}, "undoped_carriers_of_each_sign_per_cm3": {"900 K": 1900000000000000.0}, "fermi_level_above_the_conduction_band_bottom_eV": {"300 K": [-0.03, 0.04, 0.14, 0.38], "600 K": [-0.15, -0.03, 0.11, 0.37], "900 K": [-0.31, -0.13, 0.06, 0.35]}, "conductivity_mass_in_electron_masses": {"300 K": [0.22, 0.25, 0.32, 0.41], "600 K": [0.3, 0.3, 0.34, 0.42], "900 K": [0.34, 0.35, 0.36, 0.43]}, "seebeck_mass_in_electron_masses": {"300 K": [0.41, 0.53, 0.82, 1.5], "600 K": [0.73, 0.76, 0.91, 1.4], "900 K": [0.95, 0.96, 1.0, 1.4]}, "highest_power_factor_over_relaxation_time_1e10_W_per_m_K2_s": {"300 K": 14, "600 K": 45, "900 K": 85}, "doping_at_that_power_factor_per_cm3": {"300 K": 1e+21, "600 K": 1e+21, "900 K": 1e+21}, "seebeck_coefficient_at_that_power_factor_microvolt_per_K": {"300 K": -45, "600 K": -82, "900 K": -114}, "with_a_coefficient_of_at_least_100_microvolt_per_K": {"highest_power_factor_over_relaxation_time_1e10_W_per_m_K2_s": {"300 K": 9.8, "600 K": 41}, "doping_at_that_power_factor_per_cm3": {"300 K": 1e+20, "600 K": 6e+20}, "seebeck_coefficient_at_that_power_factor_microvolt_per_K": {"300 K": -101, "600 K": -101}}, "gap_of_these_bands_eV": 1.67}, "ground_state": {"method": "r²SCAN+rVV10", "program": "dft", "energy_above_hull_meV_per_atom": 3, "magnetic_order": "none"}, "notes_on_the_results": {"notes": ["The bands have a gap of 1.67 eV, against a gap of 1.77 eV without spin–orbit coupling.", "Within 0.3 eV of their bottom, the conduction bands have minima at Γ (one valley), at the zone-boundary point k = (0, 1, 0) (one valley, 0.04 eV higher), at the zone-boundary point k = (0.5, 0.5, −0.5) (2 valleys, 0.09 eV higher) and at Γ (one valley, 0.30 eV higher). Here k is in the reciprocal axes of the conventional cell. Valleys with a barrier of under 15 meV between them count as one.", "The undoped values hang on the gap, and the coefficient above all on the assumption that electrons and holes have the same relaxation time. At 900 K they hold only for a perfect crystal, since a real one's defects can outnumber so few carriers. At 900 K the coefficient can be tens of μV/K off, since the sums count no state over 18 kT from the Fermi level. At 300 and 600 K the gap is too wide for the sums to give them.", "The highest power factor is sought among the dopings of 10¹⁷ to 10²¹ per cm³ that give the coefficient the carriers' own sign, and leave the Fermi level within 0.5 eV of the gap. At 300, 600 and 900 K it is still rising at one of those limits. At 300 and 600 K its coefficient is under 100 μV/K in size, so the carriers' own conduction of heat would leave a poor thermoelectric."], "on_the_method": {"known_error": "In our only tests with gaps over 1 eV in r²SCAN, on three oxides and TiCoSb, whose gaps reach 2.2 eV, it fell short of all 14 measured coefficients, typically by a third."}}, "run_times": {"this_property": ["r²SCAN single point, 2 runs (12 atoms): 22 s (36 k-points) and 24 s (135 k-points) on 4 vCPUs.", "r²SCAN single point with band energies, 2 runs (12 atoms, 36 k-points): 27 s (bands at 21 k-points) and 30 s (bands at 64 k-points) on 4 vCPUs (Intel Xeon).", "r²SCAN+SOC single point with band energies, 4 runs (12 atoms, 36 k-points): from 26 s (bands at 22 k-points) to 2.4 min (bands at 259 k-points) on 16 vCPUs (AMD EPYC), summing to 5.5 min.", "BoltzTraP2, band interpolation and Boltzmann transport (12 atoms, 20 bands, 506 irreducible k-points): 27 s on 4 vCPUs (Intel Xeon).", "BoltzTraP2, band interpolation and search for valleys (12 atoms, 20 bands, 506 irreducible k-points): 21 s on 4 vCPUs (Intel Xeon).", "Together these used 98 vCPU-minutes."]}}